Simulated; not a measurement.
{"material": "amorphous B₀.₈Ba₀.₂O₁.₄ on monolayer WSe₂", "family": "amorphous insulators on monolayer channels", "design": {"channel": "WSe2", "host": "B", "guest": "Ba", "share": 0.2, "nitrogen": 0}, "what": "one cell of amorphous B₀.₈Ba₀.₂O₁.₄", "formula": "Ba10B40O70", "method": "Quenched from the melt with the learned potential PET-MAD, which also gave the vibrations, and relaxed with its cell in r²SCAN (our DFT code). The gap with vibrations is from one snapshot, so its difference from the gap at rest is noisy. A gap is at Γ. It passes over one filled level for every 20 anions, and up to as many empty ones that are spread over fewer than ten atoms. The optical permittivity is from r²SCAN in VASP.", "check_against_measurements": {"summary": "This method failed its check, against 20 barriers for holes by photoemission on MoS₂ and WS₂ of one or more layers. A change of insulator was 1.31 eV off (root mean square), where 0.5 was allowed and predicting no change gives 1.28. The values were 1.0 eV off, and the worst, one each of TiO₂ and ZnO, 2.5 eV. Three changes of channel on silica were 0.95 eV off, against 0.57. Six conduction edges by internal photoemission were from 0.4 eV too low to 1.4 eV too high. These figures are from before hydrogen was tethered to the anions in the melt. The channel's gap, which the barrier for electrons subtracts, is unchecked, as are the density, the permittivity and the bonds.", "properties": {}}, "caveats": ["By our own rule, a cell is partly crystallised if its cations' strongest Bragg peak is over half a perfect crystal's. Glassy ones have 0.15 to 0.4 of it, and some lie between.", "The hybrid's gaps of these glasses can miss those of real films by about 2 eV either way. Silica's is 9.9 eV against a measured 8.9 (Afanas'ev and Stesmans, 2000)."], "quench_ps": 14.4, "partly_crystallised": false, "density_g_cm3": 2.762, "optical_permittivity_zz": 2.204, "gap_ev": {"r2scan": 5.282, "hse06": 6.349, "dielectric_dependent_pbe0": 9.013, "dielectric_dependent_pbe0_with_vibrations": 8.824}, "cations": {"B": {"anions_around": 3.0, "median_bond_angstrom": 1.38}, "Ba": {"anions_around": 7.0, "median_bond_angstrom": 2.787}}, "largest_force_left_ev_angstrom": 0.04, "structure_from_learned_potential": {"lattice_angstrom": [[12.387, 0.0, 0.0], [0.0, 12.387, 0.0], [0.0, 0.0, 12.387]], "sites_fractional": [["B", 0.0987, 0.7494, 0.9978], ["O", 0.6135, 0.7335, 0.4524], ["B", 0.1107, 0.9591, 0.4676], ["O", 0.9923, 0.1386, 0.2617], ["O", 0.3929, 0.8269, 0.5751], ["O", 0.3372, 0.2131, 0.1465], ["O", 0.1822, 0.1688, 0.7861], ["B", 0.254, 0.2587, 0.208], ["O", 0.7546, 0.3769, 0.6098], ["B", 0.9077, 0.9532, 0.4707], ["O", 0.161, 0.5138, 0.5404], ["Ba", 0.587, 0.4825, 0.7079], ["O", 0.3086, 0.8385, 0.4048], ["O", 0.7773, 0.6182, 0.7779], ["B", 0.395, 0.2831, 0.0802], ["O", 0.2202, 0.6853, 0.4749], ["O", 0.0029, 0.995, 0.4777], ["O", 0.4285, 0.6785, 0.1743], ["O", 0.1752, 0.1871, 0.2401], ["O", 0.0319, 0.6176, 0.4855], ["O", 0.9704, 0.0048, 0.7763], ["O", 0.5647, 0.0702, 0.8626], ["O", 0.6084, 0.3869, 0.2757], ["O", 0.1908, 0.03, 0.4538], ["O", 0.6568, 0.6845, 0.161], ["B", 0.5993, 0.6349, 0.4705], ["B", 0.4805, 0.7205, 0.7642], ["O", 0.124, 0.8499, 0.4609], ["B", 0.2193, 0.7902, 0.448], ["B", 0.7317, 0.2777, 0.6202], ["B", 0.9349, 0.2987, 0.1043], ["Ba", 0.5222, 0.1036, 0.541], ["B", 0.0563, 0.9525, 0.7286], ["O", 0.5601, 0.5161, 0.1497], ["Ba", 0.3327, 0.3764, 0.4697], ["O", 0.06, 0.8415, 0.7283], ["B", 0.3351, 0.4364, 0.1917], ["B", 0.3983, 0.7901, 0.1723], ["O", 0.967, 0.5804, 0.117], ["O", 0.7728, 0.5199, 0.955], ["O", 0.5918, 0.5352, 0.4891], ["B", 0.3532, 0.6116, 0.1209], ["B", 0.3391, 0.3438, 0.7625], ["O", 0.0698, 0.303, 0.8749], ["B", 0.7792, 0.5723, 0.8681], ["O", 0.3222, 0.1665, 0.4486], ["O", 0.1951, 0.1701, 0.5912], ["O", 0.0192, 0.7622, 0.079], ["B", 0.709, 0.1433, 0.3352], ["O", 0.5584, 0.6903, 0.6991], ["B", 0.8846, 0.1553, 0.2367], ["O", 0.4704, 0.9341, 0.4309], ["O", 0.256, 0.3623, 0.2401], ["O", 0.7003, 0.1828, 0.631], ["B", 0.1579, 0.2725, 0.815], ["B", 0.4792, 0.2952, 0.9031], ["B", 0.5738, 0.6216, 0.1145], ["B", 0.4083, 0.8827, 0.6712], ["B", 0.9458, 0.6901, 0.111], ["B", 0.5283, 0.4534, 0.2369], ["O", 0.7915, 0.5491, 0.1899], ["O", 0.5291, 0.2994, 0.435], ["B", 0.454, 0.6367, 0.9549], ["B", 0.0623, 0.4985, 0.4874], ["B", 0.9711, 0.2592, 0.9039], ["O", 0.6531, 0.959, 0.7172], ["O", 0.9235, 0.1759, 0.8486], ["O", 0.5628, 0.3569, 0.8816], ["O", 0.8965, 0.4011, 0.1533], ["O", 0.044, 0.2723, 0.1322], ["O", 0.0072, 0.4214, 0.4473], ["O", 0.7044, 0.2542, 0.3588], ["O", 0.4211, 0.8147, 0.7629], ["O", 0.8388, 0.6397, 0.4936], ["O", 0.5504, 0.646, 0.0067], ["O", 0.444, 0.6448, 0.8453], ["O", 0.2843, 0.975, 0.0593], ["O", 0.3858, 0.4024, 0.6866], ["Ba", 0.2232, 0.5816, 0.8206], ["B", 0.9352, 0.6678, 0.5236], ["O", 0.3592, 0.6129, 0.0082], ["Ba", 0.8076, 0.4494, 0.4118], ["B", 0.6036, 0.3094, 0.3617], ["B", 0.397, 0.8681, 0.4717], ["O", 0.0953, 0.6693, 0.928], ["O", 0.3818, 0.3899, 0.0919], ["Ba", 0.7353, 0.7849, 0.6401], ["Ba", 0.3351, 0.0161, 0.2666], ["O", 0.9155, 0.3024, 0.9887], ["O", 0.2276, 0.3559, 0.7866], ["O", 0.2895, 0.8009, 0.1433], ["O", 0.6243, 0.0802, 0.3464], ["O", 0.8564, 0.2184, 0.1516], ["O", 0.8096, 0.1046, 0.3004], ["O", 0.2898, 0.5402, 0.1703], ["O", 0.467, 0.8669, 0.1961], ["O", 0.4258, 0.4454, 0.2725], ["B", 0.0684, 0.201, 0.2105], ["B", 0.6103, 0.0151, 0.7907], ["O", 0.4045, 0.9887, 0.6812], ["O", 0.1294, 0.6825, 0.6455], ["Ba", 0.6972, 0.3451, 0.0427], ["O", 0.8425, 0.7268, 0.1408], ["B", 0.9702, 0.1167, 0.7668], ["O", 0.1747, 0.832, 0.9929], ["B", 0.7632, 0.6535, 0.1632], ["B", 0.8904, 0.5085, 0.1489], ["B", 0.2367, 0.1253, 0.5], ["B", 0.0502, 0.7599, 0.6576], ["O", 0.9553, 0.7501, 0.5992], ["O", 0.8158, 0.9151, 0.4675], ["O", 0.3916, 0.2738, 0.835], ["O", 0.1395, 0.0078, 0.6838], ["O", 0.465, 0.2412, 0.0051], ["B", 0.2483, 0.8744, 0.0646], ["Ba", 0.64, 0.8802, 0.3065], ["O", 0.022, 0.1641, 0.6828], ["B", 0.1339, 0.1268, 0.6797], ["B", 0.145, 0.6316, 0.5409], ["Ba", 0.3498, 0.0494, 0.8752]]}, "structure_after_r2scan": {"lattice_angstrom": [[12.051, 0.163, -0.011], [0.163, 12.656, -0.202], [-0.011, -0.202, 11.537]], "sites_fractional": [["B", 0.0862, 0.7714, 0.9982], ["O", 0.6657, 0.7328, 0.4505], ["B", 0.1165, 0.9627, 0.4533], ["O", 0.9851, 0.1411, 0.2588], ["O", 0.4386, 0.8077, 0.5768], ["O", 0.3333, 0.2223, 0.1357], ["O", 0.1491, 0.1669, 0.8084], ["B", 0.2473, 0.264, 0.2056], ["O", 0.7792, 0.3527, 0.6076], ["B", 0.9033, 0.9682, 0.4674], ["O", 0.1869, 0.5429, 0.5637], ["Ba", 0.5837, 0.4557, 0.6762], ["O", 0.3335, 0.8549, 0.4108], ["O", 0.8506, 0.6342, 0.7488], ["B", 0.4001, 0.2932, 0.0811], ["O", 0.2454, 0.7026, 0.4753], ["O", 0.0043, 0.9967, 0.4598], ["O", 0.4346, 0.6646, 0.1733], ["O", 0.1736, 0.1907, 0.2424], ["O", 0.0633, 0.6165, 0.4562], ["O", 0.9268, 0.0229, 0.7662], ["O", 0.5244, 0.0423, 0.9153], ["O", 0.5949, 0.3705, 0.3028], ["O", 0.1958, 0.0336, 0.447], ["O", 0.6379, 0.6826, 0.1623], ["B", 0.6658, 0.6336, 0.4567], ["B", 0.5007, 0.6974, 0.7695], ["O", 0.1372, 0.8567, 0.4445], ["B", 0.2412, 0.804, 0.4442], ["B", 0.7694, 0.2546, 0.6216], ["B", 0.9288, 0.3219, 0.1221], ["Ba", 0.5436, 0.0993, 0.5747], ["B", 0.0128, 0.9638, 0.7169], ["O", 0.563, 0.5144, 0.1921], ["Ba", 0.3046, 0.3574, 0.4877], ["O", 0.9902, 0.8595, 0.6899], ["B", 0.3274, 0.4403, 0.2075], ["B", 0.4056, 0.7797, 0.1733], ["O", 0.9699, 0.6083, 0.1227], ["O", 0.7471, 0.4944, 0.8509], ["O", 0.6589, 0.5355, 0.4699], ["B", 0.3408, 0.6062, 0.1222], ["B", 0.323, 0.3307, 0.776], ["O", 0.0373, 0.3159, 0.8795], ["B", 0.8006, 0.565, 0.8019], ["O", 0.3388, 0.1539, 0.4729], ["O", 0.1905, 0.1623, 0.6062], ["O", 0.998, 0.7879, 0.0792], ["B", 0.69, 0.1431, 0.3269], ["O", 0.5925, 0.6698, 0.7147], ["B", 0.875, 0.1718, 0.2453], ["O", 0.5084, 0.9303, 0.4426], ["O", 0.2442, 0.3655, 0.2444], ["O", 0.7535, 0.1584, 0.6341], ["B", 0.1312, 0.2727, 0.8296], ["B", 0.4828, 0.2706, 0.8875], ["B", 0.548, 0.6124, 0.1357], ["B", 0.4318, 0.8619, 0.6831], ["B", 0.9324, 0.7113, 0.1131], ["B", 0.5201, 0.4484, 0.2702], ["O", 0.784, 0.5519, 0.1337], ["O", 0.528, 0.314, 0.4901], ["B", 0.4457, 0.6064, 0.9476], ["B", 0.0973, 0.51, 0.4932], ["B", 0.9374, 0.2741, 0.9082], ["O", 0.6448, 0.9694, 0.7521], ["O", 0.8866, 0.1952, 0.8463], ["O", 0.5697, 0.3075, 0.8357], ["O", 0.9318, 0.4312, 0.1671], ["O", 0.0379, 0.2734, 0.1292], ["O", 0.0588, 0.4191, 0.467], ["O", 0.6895, 0.2372, 0.3936], ["O", 0.4477, 0.7964, 0.7784], ["O", 0.8731, 0.6168, 0.3981], ["O", 0.5411, 0.5953, 0.009], ["O", 0.4407, 0.6181, 0.8308], ["O", 0.2916, 0.9677, 0.0883], ["O", 0.3688, 0.3969, 0.7054], ["Ba", 0.2012, 0.5709, 0.8078], ["B", 0.9509, 0.66, 0.4585], ["O", 0.3433, 0.6021, 0.0024], ["Ba", 0.8451, 0.4152, 0.4002], ["B", 0.5955, 0.3068, 0.4002], ["B", 0.4323, 0.8645, 0.477], ["O", 0.0904, 0.6937, 0.9209], ["O", 0.3857, 0.3977, 0.102], ["Ba", 0.7452, 0.8036, 0.6605], ["Ba", 0.3854, 0.0345, 0.2738], ["O", 0.8836, 0.3157, 0.0043], ["O", 0.2091, 0.3458, 0.8025], ["O", 0.2948, 0.7847, 0.1402], ["O", 0.6008, 0.0861, 0.3117], ["O", 0.8478, 0.2663, 0.1971], ["O", 0.7956, 0.1079, 0.2863], ["O", 0.28, 0.5437, 0.1849], ["O", 0.4771, 0.851, 0.1974], ["O", 0.4114, 0.4463, 0.3027], ["B", 0.0641, 0.2021, 0.2096], ["B", 0.5848, 0.0036, 0.8357], ["O", 0.4075, 0.9649, 0.6939], ["O", 0.117, 0.7163, 0.6339], ["Ba", 0.6734, 0.3805, 0.0223], ["O", 0.8213, 0.7361, 0.142], ["B", 0.9325, 0.132, 0.7579], ["O", 0.1629, 0.8525, 0.0052], ["B", 0.7463, 0.6558, 0.1459], ["B", 0.8987, 0.5289, 0.1397], ["B", 0.2433, 0.1169, 0.5118], ["B", 0.0216, 0.7743, 0.6203], ["O", 0.943, 0.7472, 0.5369], ["O", 0.8057, 0.9424, 0.4759], ["O", 0.3776, 0.2512, 0.838], ["O", 0.1111, 0.0081, 0.6909], ["O", 0.4832, 0.2559, 0.009], ["B", 0.2488, 0.8728, 0.08], ["Ba", 0.6683, 0.8787, 0.2902], ["O", 1.0, 0.1703, 0.6749], ["B", 0.1116, 0.1265, 0.6885], ["B", 0.1611, 0.6545, 0.536], ["Ba", 0.3071, 0.0304, 0.8793]]}, "run_times": ["r²SCAN and HSE06 on the channel in our DFT code, 2 runs (3 to 12 atoms): 24 to 45 s each on 16 vCPUs (AMD EPYC, Intel Xeon).", "melt, quench and vibrations of the glass with PET-MAD, 6 runs (120 atoms): 1,248 to 2,331 s each on 4 vCPUs (AMD EPYC, Intel Xeon).", "r²SCAN relaxation of the glass in our DFT code, 6 runs (120 atoms): 449 to 1,392 s each on 16 vCPUs (AMD EPYC, Intel Xeon).", "levels of the glass in our DFT code, once with HSE06 and twice with dielectric-dependent PBE0, 6 runs (120 atoms): 232 to 1,377 s each on 16 vCPUs (AMD EPYC, Intel Xeon).", "melt and quench of the film with PET-MAD, 16 runs (156 atoms): 1,257 to 3,129 s each on 4 vCPUs (AMD EPYC, Intel Xeon).", "relaxation of the sheet on the film with PET-MAD and D3, 16 runs (192 atoms): 306 to 1,503 s each on 4 vCPUs (AMD EPYC, Intel Xeon).", "r²SCAN+rVV10 relaxation of the stack in our DFT code, 16 runs (192 atoms): 70 to 248 s each on 16 vCPUs (AMD EPYC, Intel Xeon)."]}